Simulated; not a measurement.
{"material": "amorphous SiO₂/largely crystalline HfO₂ with an oxide layer of 75% B and 25% P", "family": "dipole layers between amorphous silica and largely crystalline hafnia", "design": {"dopant": "P", "codopant": "B", "share": 75}, "added_cations_1e14_per_cm2": {"B": 5.44, "P": 1.81}, "method": "Learned potentials made this structure. NEP89 quenched the two films, and PET-MAD relaxed them, and then, with every mass set to 25 u, melted the middle of the stack at 5000 K, held it at 3200 K for 4.5 ps, cooled it to 1400 K in 9 ps and then to 100 K, and relaxed it. r²SCAN in our DFT code at 500 eV (PAW, Γ point, dipole correction) then relaxed it for up to 12 steps, towards 0.12 eV/Å. Atoms tagged 0 stayed where the potentials put them, and those tagged 2 moved as one body. The undoped stacks' and crystalline oxides' values were calculated beforehand in our DFT code, with the same PAW files. A threshold shift is the vacuum step of a blank, which is the same stack with a layer of HfO₂, less this stack's. In trials with P alone, no chain of bonds joined the silica to the hafnia in 3 of 16 cells. The shift of such a cell is that of two separate faces with the oxide between them, and not of a bonded gate stack.", "check_against_measurements": {"summary": "This method missed its check against measured shifts twice. At first, against the stack with no layer, only three of La, Al, Y, Mg and Sc had the right sign, where four were asked. The blank was brought in after that, and Ti, Ta, Sr and three lanthanides were tried, the last with Y standing in for them in the melt. Differences between layers were then 0.32 V off (root mean square), where 0.25 was allowed and predicting no change gives 0.44. Against the blank, ten of the 11 shifts were too negative, and two of the three measured as positive weren't reproduced. The most negative shift was about twice the largest reported for it, and for the four new elements with negative measured shifts, differences were no better than predicting none. So the check supports a large change's direction, and not its size. Most measured doses are unknown, and two values are inferred from abstracts. The other elements, and the gap, thickness and energy, are unchecked.", "properties": {"threshold shift": {"bar": "missed, with differences between layers 0.32 V off, where 0.25 was allowed and predicting no change gives 0.44, and two of three measured positive shifts not reproduced", "least_change_taken_as_resolved": "0.75 V"}}}, "limits": "There is no silicon channel, gate metal or fixed charge, and the layer was put at the interface by hand. The potentials have no explicit long-range electrostatics. PET-MAD's energies favour large dipoles more than r²SCAN's do, so it probably exaggerates differences between layers. The slab's free faces can set its gap. The melt's height is fixed by an assumed volume for each oxide, which the added thickness mostly repeats.", "zero_of_the_shifts": "The blank only adds HfO₂ to HfO₂, which should shift nothing, yet its vacuum step lies 0.26 ± 0.05 V from that of the stack with no layer, for an unknown cause. So the zero of these shifts is unsure by about that much, and those from the blank were mostly more negative than the measured ones.", "cells": 124, "threshold_shift_V": {"mean": -0.31, "standard_error": 0.099}, "added_thickness_angstrom": {"mean": 2.634, "standard_error": 0.024}, "slab_gap_r2SCAN_plus_HSE06_opening_eV": {"mean": 4.945, "standard_error": 0.067}, "energy_per_cation_from_crystalline_oxide_eV": {"mean": -0.092, "standard_error": 0.03}, "single_cells_shifts_V": [-0.54, -0.09, -0.26, 0.42, 0.11, 1.72, 0.33, -1.44, -0.48, -1.16, -0.68, 0.3, -0.35, -2.62, 0.15, -0.22, -1.16, -0.36, -0.3, 3.45, 0.44, -0.0, 0.85, -0.28, -0.05, -0.46, 1.06, 0.46, -1.38, -1.96, -0.28, -2.6, -0.55, 0.08, -0.73, -0.72, 1.04, -1.84, 0.99, -0.28, -0.95, -0.38, -1.0, -0.68, -0.34, 0.92, -0.25, -1.15, 0.31, -0.16, -0.15, -1.09, 0.21, 0.88, 0.04, 0.1, 0.22, -0.74, -1.12, 0.14, 1.23, -0.32, -1.84, -1.1, -0.0, 0.6, -1.85, -1.47, -1.51, 0.26, 0.38, 0.88, 0.53, 0.56, -0.97, -0.87, -1.48, -1.91, -0.26, 0.52, -1.25, -0.85, -1.91, -2.28, 3.51, -0.85, 0.55, 1.99, -0.9, 0.68, -0.55, 0.04, -0.35, -3.45, -1.07, -1.23, -1.26, -0.82, -1.24, -0.12, -1.15, 0.77, 0.89, 0.38, -1.08, 0.3, -0.44, -0.15, 0.96, -0.85, 0.41, 0.7, -0.06, -0.74, -0.26, 0.25, -0.74, 0.35, -0.31, -0.4, -4.42, 1.24, 0.35, 0.09], "report": "Means over 124 cells, each ± its standard error. Learned potentials melted, quenched and relaxed them, and r²SCAN relaxed their middles further.\nLeft out: 3 because the gap was under 0.2 eV; 1 because an atom of the melt reached an outer face.\nThreshold shift from the blank: −0.31 ± 0.10 V. Single cells scatter by 1.10 V, with quartiles of −0.95, −0.28 and +0.33 V.\nThat is a dipole of −0.11 ± 0.04 D for each added cation, counted positive where the hafnia's side is positive.\nFrom the stack with no layer, the shift would be −0.06 ± 0.10 V. The check against measurements didn't settle which zero is better.\nFormal ionic charges on the same atoms, with no electronic screening, would give −0.19 ± 0.28 V from the blank.\nIn 4 of the cells, HSE06 at fixed atoms moves the shift by −0.00 ± 0.01 V. That isn't included.\nNo measured shift was compared for B.\nNo measured shift was compared for P.\nB: effective coordination number 2.9, with B–O bonds of 1.37 Å. Of its oxygens, 25% also bind Si and 57% Hf. Its depths have a standard deviation of 2.0 Å.\nP: effective coordination number 3.9, with P–O bonds of 1.54 Å. Of its oxygens, 15% also bind Si and 64% Hf. Its depths have a standard deviation of 1.5 Å.\nAgainst the stack with no layer, Si–O–Si bridges change by +0.5 ± 0.2 a cell, and oxygens on just one Si by −1.0 ± 0.4. Against the blank, whose HfO₂ itself opens about two bridges, they change by +2.6 ± 0.2 and −5.1 ± 0.3.\nThickness added to the stack with no layer: +2.63 ± 0.02 Å. The melt was held 2.49 Å taller, by an assumed 34.3 Å³ for each added cation with its oxygen, so this thickness mostly repeats an input.\nGap of the whole slab: 4.94 ± 0.07 eV, against 5.09 in the blank. It is r²SCAN's mean of 3.90 eV, plus the 1.05 eV that HSE06 adds in 4 of the cells.\nIn r²SCAN the highest filled state lies 95% on O, with 36% in the two unmelted outer layers. In r²SCAN the lowest empty state lies 53% on Hf, 43% on O, with 66% in the two unmelted outer layers. A state's shares are as our DFT code divides it among the atoms, and another division would give other shares.\nEnergy to take in a cation from B₂O₃ (space group 152, relaxed in r²SCAN in VASP) and P₂O₅ (space group 62, relaxed in r²SCAN in VASP): −0.09 ± 0.03 eV. It includes what the fast quench leaves in the glass.\nIn trials with P alone, no chain of bonds joined the silica to the hafnia in 3 of 16 cells. The shift of such a cell is that of two separate faces with the oxide between them, and not of a bonded gate stack.\nr²SCAN's root mean square force on the melted atoms was 0.21 eV/Å before it relaxed them. The largest force left in a cell has a median of 0.10 eV/Å, and is at most 2.38.", "run_times": ["melt and quench of 2 cells with the learned potential PET-MAD, 64 runs (166 atoms): 1,981 to 5,864 s each on 4 vCPUs (AMD EPYC, Intel Xeon).", "r²SCAN relaxation in our DFT code, 127 runs (166 atoms): 99 to 917 s each on 16 vCPUs (AMD EPYC, Intel Xeon).", "HSE06 single point in our DFT code, 4 runs (166 atoms): 399 to 1,049 s each on 16 vCPUs (AMD EPYC, Intel Xeon)."]}